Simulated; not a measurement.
{"formula": "SiC", "space_group": "P3m1", "property": "self-trapping of a carrier as a small polaron", "of": {"carrier": "hole"}, "method": {"name": "r²SCAN supercell at one k-point, searched from several distortions in PBEsol, with the carrier's self-interaction avoided by taking its energy from an orbital of the distorted, neutral cell and its forces from a run with a twentieth of it", "program": "VASP 6.6.1, with our DFT code for the permittivities", "known_error": "In 34 cases in oxides and halides, of which only three were free holes, it agreed with measurement on whether a carrier traps itself."}, "notes": ["The supercell has 180 atoms, and its images lie 9.2 Å apart. In that cell, at one mean-value k-point, away from Γ, VASP relaxed three starting distortions with PBEsol, in which none bound the hole, and then the likeliest of them with r²SCAN. In r²SCAN, at that k-point, the undistorted cell's highest filled orbital is 84% on C and 16% on Si, counting only what lies within spheres about the atoms.", "Only a few of the crystal's bonds and sites were distorted, so a trap elsewhere isn't ruled out.", "The remaining notes are on the crystal's structure and ground state.", "The gap in r²SCAN is typically 20 to 30% too narrow, by our tests."], "caution": "The crystal's structure or ground state is in some doubt; see the notes after the results.", "structure": {"cell": {"a": 3.078, "c": 25.182}, "sites": [["Si", "1a", 0, 0, 0], ["Si", "1a", 0, 0, 0.2001], ["Si", "1a", 0, 0, 0.4001], ["Si", "1a", 0, 0, 0.6002], ["Si", "1b", "1/3", "2/3", 0.1001], ["Si", "1b", "1/3", "2/3", 0.5002], ["Si", "1b", "1/3", "2/3", 0.8001], ["Si", "1c", "2/3", "1/3", 0.3001], ["Si", "1c", "2/3", "1/3", 0.7], ["Si", "1c", "2/3", "1/3", 0.9001], ["C", "1a", 0, 0, 0.075], ["C", "1a", 0, 0, 0.275], ["C", "1a", 0, 0, 0.4751], ["C", "1a", 0, 0, 0.6752], ["C", "1b", "1/3", "2/3", 0.1753], ["C", "1b", "1/3", "2/3", 0.5754], ["C", "1b", "1/3", "2/3", 0.8753], ["C", "1c", "2/3", "1/3", 0.3753], ["C", "1c", "2/3", "1/3", 0.775], ["C", "1c", "2/3", "1/3", 0.9751]], "relaxed_in": "r²SCAN", "starting_structure": "a measured one from the Crystallography Open Database"}, "values": {"trapping_energy_eV": 0.0}, "ground_state": {"method": "r²SCAN", "program": "our DFT code", "energy_above_hull_meV_per_atom": 0, "magnetic_order": "none"}, "notes_on_the_results": {"notes": ["No self-trapped hole was found. From the likeliest starting structure it spread too far to count as localised in both functionals, even when the forces that it exerts on the atoms were artificially increased. So the trapping energy is given as 0. A large polaron, wider than the cell, isn't ruled out.", "A starting distortion around a single atom was calculated for C, and for no other element. A lower state may have been missed, since the starting structures covered three of the ten sites of C.", "The remaining notes are on the crystal's structure and ground state.", "Another structure of this formula is level with the crystal within the error of its estimate. The estimate rests on a stored DFT result in VASP's r²SCAN, shifted by a fit to the scale of our DFT code's r²SCAN. Only the shift depends on a structure that a learned potential relaxed."]}, "run_times": {"this_property": ["Our DFT code, r²SCAN single point (20 atoms, 64 k-points): 9 s on 4 vCPUs (AMD EPYC 7R13).", "Our DFT code, r²SCAN DFPT Γ-point phonons, permittivity and Born charges with their ground state (20 atoms, 64 k-points, further k-points of its own for the field's response): 5 s on one H100 GPU.", "pydefect, finite-size charge corrections, 4 runs: 8 to 9 s each on 4 vCPUs (AMD EPYC), summing to 35 s."]}}